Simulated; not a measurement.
{"formula": "C6H6OS4", "space_group": "Cc", "property": "spin–orbit splittings at the band edges", "method": {"name": "r²SCAN with spin–orbit coupling", "program": "dft", "known_error": "In our tests on 11 semiconductors with no atom heavier than tellurium, r²SCAN's split-off energies were typically 5% under the measured ones (in Carrier and Wei, arXiv:cond-mat/0403409), while its gaps are usually too narrow, and its spin splittings have had only one test against measurement (Sakano et al., arXiv:1205.3005)."}, "notes": ["The bands, and so the gap, were made self-consistent with spin–orbit coupling, with no atom moved.", "Coordinates of k are in the reciprocal axes of the conventional cell.", "The remaining notes are on the crystal's structure and ground state.", "In a crystal of molecules, the gap in r²SCAN+rVV10 was typically 35 to 45% narrower than by G₀W₀ in our tests."], "structure": {"cell": {"a": 16.194, "b": 4.308, "c": 12.944, "beta": 108.88}, "sites": [["C", "4a", 0, 0.0837, 0], ["C", "4a", 0.1338, 0.2099, 0.6383], ["C", "4a", 0.1568, 0.1637, 0.5476], ["C", "4a", 0.295, 0.1943, 0.8084], ["C", "4a", 0.3366, 0.0897, 0.6368], ["C", "4a", 0.3615, 0.2351, 0.7496], ["H", "4a", 0.2779, 0.0488, 0.3126], ["H", "4a", 0.3143, 0.1494, 0.1369], ["H", "4a", 0.3212, 0.2815, 0.8919], ["H", "4a", 0.3779, 0.4804, 0.7468], ["H", "4a", 0.3919, 0.0889, 0.6061], ["H", "4a", 0.4212, 0.1187, 0.8001], ["O", "4a", 0.4308, 0.2888, 0.4557], ["S", "4a", 0.0326, 0.0634, 0.6354], ["S", "4a", 0.0827, 0.0345, 0.9396], ["S", "4a", 0.1934, 0.4122, 0.7555], ["S", "4a", 0.253, 0.2881, 0.5276]], "relaxed_in": "r²SCAN+rVV10", "starting_structure": "a measured one from the Crystallography Open Database"}, "values": {"r²SCAN_gap_without_the_coupling_eV": 2.89, "r²SCAN_gap_with_the_coupling_eV": 2.89, "valence_top_at": "zone-boundary point k = (0.5, 0.5, 0)", "conduction_bottom_at": "zone-boundary point k = (1, 0, 0)", "valence_spin_splitting_meV": 0, "valence_spin_splitting_coefficient_α_eV_Å": "under 0.05", "conduction_spin_splitting_meV": 0, "conduction_spin_splitting_coefficient_α_eV_Å": "under 0.05"}, "ground_state": {"method": "r²SCAN+rVV10", "program": "dft", "energy_above_hull_meV_per_atom": 189, "magnetic_order": "none"}, "notes_on_the_results": {"notes": ["Without the coupling, neither edge is a threefold level that lies clear of the other bands, so no split-off energy is given.", "Spins at the valence edge: the band's two branches lie within 1 meV of each other. Near the zone-boundary point k = (0.5, 0.5, 0) they have no splitting that is linear in k, or one with a coefficient under 0.05 eV Å. The fit gives about 0.009, which is too small to be resolved here.", "Spins at the conduction edge: the band's two branches lie within 1 meV of each other. Near the zone-boundary point k = (1, 0, 0) they have no splitting that is linear in k, or one with a coefficient under 0.05 eV Å.", "The remaining notes are on the crystal's structure and ground state.", "Its volume ends 6% smaller than in the measured structure from which it began. The calculation leaves out thermal and zero-point expansion."]}, "run_times": {"this_property": ["r²SCAN single point, 2 runs (34 atoms): 11 s (36 k-points) and 16 s (120 k-points) on 16 vCPUs (AMD EPYC).", "r²SCAN single point with band energies, 2 runs (34 atoms, 36 k-points): 15 s (bands at 50 k-points) and 26 s (bands at 28 k-points) on 16 vCPUs.", "r²SCAN+SOC single point with band energies (34 atoms, 36 k-points, with a search for the band edges over many further k-points): 79 s on 16 vCPUs (AMD EPYC).", "Together these used 39 vCPU-minutes."]}}